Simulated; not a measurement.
{"formula": "Fe3Ir2Pd", "space_group": "P4/mmm", "property": "electric field gradients and quadrupole couplings", "method": {"name": "r²SCAN", "program": "our DFT code", "known_error": "These runs use our DFT code's usual PAW data, as the ground state did."}, "notes": ["The gradients are for atoms at rest. Vzz is the tensor's principal value of largest size. A coupling is the size of eQVzz/h, for the isotope's tabulated quadrupole moment Q (Stone, IAEA, INDC(NDS)-0833, 2021). A site's number counts its element's sites in the structure's order.", "Spin–orbit coupling is left out, which can move the gradients at and beside Ir. In our tests it moved some heavy elements' by next to nothing, and Bi's in Bi₂Se₃ by over half.", "The gradients are those of the magnetic state, whose order, uneven filling of the orbitals or slight distortion can give a site a gradient or an asymmetry that the structure's symmetry forbids. Where it makes a site's atoms differ, the largest is given. An NQR line leaves out the hyperfine field of that order, which would split it.", "The remaining notes are on the crystal's structure and ground state.", "r²SCAN puts the magnetic metals Cr, Fe and Co too low in energy beside many of their compounds, so one that has been made can seem unstable, most of all where that element is among its competing phases.", "r²SCAN can give a metal moments that are too large, or that the real one lacks, and can choose the wrong order."], "caution": "Some of these results are doubtful; see the notes after them.", "structure": {"cell": {"a": 2.803, "c": 10.303}, "sites": [["Fe", "1a", 0, 0, 0], ["Fe", "2g", 0, 0, 0.3255], ["Ir", "2h", 0.5, 0.5, 0.166], ["Pd", "1d", 0.5, 0.5, 0.5]], "relaxed_in": "r²SCAN", "starting_structure": "a calculated one from the Alexandria database"}, "values": {"sites": {"Fe1": {"Vzz_1e21_V_per_m2": -0.29, "asymmetry": 0.0}, "Fe2": {"Vzz_1e21_V_per_m2": -0.3, "asymmetry": 0.0}, "Ir": {"Vzz_1e21_V_per_m2": 8.94, "asymmetry": 0.0, "Vzz_axis": "along c", "isotope": "191Ir", "quadrupole_coupling_size_MHz": 176, "highest_NQR_line_MHz": 88.2}, "Pd": {"Vzz_1e21_V_per_m2": 3.84, "asymmetry": 0.0, "isotope": "105Pd", "quadrupole_coupling_size_MHz": 61.4, "highest_NQR_line_MHz": 18.4}}}, "ground_state": {"method": "r²SCAN", "program": "our DFT code", "energy_above_hull_meV_per_atom": 2, "magnetic_order": "antiferromagnetic"}, "notes_on_the_results": {"notes": ["By Löwdin's projections in our DFT code, Ir's d orbitals hold 8.10 electrons, and dxy + dx²−y² − (dxz + dyz)/2 − dz² is −0.11, with z along the axis of Vzz. These counts move charge from anions to cations, so they compare only between sites with like neighbours, and to about 0.03 electron. A positive imbalance makes Vzz more positive, but uneven p orbitals, which aren't counted, often outweigh it.", "The gradient at Pd is what is left of large parts that cancel. In our repeats of gradients over 0.3 × 10²¹ V/m² that passed our other checks, our DFT code's and VASP's sizes differed by over a quarter at 3 of 36 sites of Pd.", "The gradient at Ir is less sure than the known error says.", "At Fe1, Fe2 and Pd, a coarser mesh of k-points may change the gradient by up to a quarter, or by 0.04 × 10²¹ V/m² where it is small."]}, "run_times": {"this_property": ["Our DFT code, r²SCAN single point with electric field gradients (12 atoms, 1,152 k-points, spin-polarised): 1.9 min on 16 vCPUs (Intel Xeon).", "Our DFT code, r²SCAN single point with electric field gradients on a coarser k-mesh as a check (12 atoms, 675 k-points, spin-polarised): 1.9 min on 4 vCPUs (Intel Xeon).", "Our DFT code, r²SCAN single point (12 atoms, 675 k-points, spin-polarised): 29 s on 16 vCPUs (Intel Xeon).", "Together these used 46 vCPU-minutes."]}}